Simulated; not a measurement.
{"formula": "MgZrO3", "space_group": "R-3", "property": "effective masses", "method": {"name": "r²SCAN without spin–orbit coupling or phonons, as the bare bands' conductivity masses, averaged over each edge's carriers at 300 K", "program": "The DFT code and BoltzTraP2 26.3.1"}, "notes": ["A carrier's mass is the harmonic mean over directions.", "The distance to the next band is the least at one k-point, among the states within 0.1 eV of the edge.", "Coordinates of k are in the reciprocal axes of the conventional cell.", "The remaining notes are on the crystal's structure and ground state.", "The gap in r²SCAN is typically 20 to 30% too narrow, by our tests."], "caution": "Some of these results are doubtful; see the notes after them.", "structure": {"cell": {"a": 5.335, "c": 14.124}, "sites": [["Mg", "6c", 0, 0, 0.1456], ["Zr", "6c", 0, 0, 0.3588], ["O", "18f", 0.0034, 0.3013, 0.251]], "relaxed_in": "r²SCAN", "starting_structure": "a calculated one from the Alexandria database"}, "values": {"electron_mass_mₑ": 3.6, "electron_masses_by_direction_mₑ": {"in the ab plane": 2.8, "along c": 8.6}, "electron_density_of_states_mass_mₑ": 14, "effective_density_of_conduction_states_at_300_K_per_cm3": 1.3e+21, "conduction_bottom_at": "near k = (0.24, 0.33, 0.52)", "distance_to_the_next_conduction_band_eV": 0.2, "hole_mass_mₑ": 3.8, "hole_masses_by_direction_mₑ": {"in the ab plane": 4.0, "along c": 3.4}, "hole_density_of_states_mass_mₑ": 17, "effective_density_of_valence_states_at_300_K_per_cm3": 1.7e+21, "valence_top_at": "near k = (0.34, −0.22, 0.77)", "distance_to_the_next_valence_band_eV": 0.01}, "ground_state": {"method": "r²SCAN", "program": "dft", "energy_above_hull_meV_per_atom": 70, "magnetic_order": "none"}, "notes_on_the_results": {"notes": ["The remaining notes are on the crystal's structure and ground state.", "Another structure of this formula, one from Alexandria in space group R3c, lies 23 meV per atom below the crystal."], "on_the_method": {"known_error": "We have no test on bands as narrow as its electrons' and holes', whose masses depend strongly on the functional, and whose real carriers often hop as small polarons."}}, "run_times": {"this_property": ["r²SCAN single point with band energies, 2 runs (10 atoms, 98 k-points): 5 s (bands at 78 k-points) and 5 s (bands at 2 k-points) on 4 vCPUs (AMD EPYC).", "r²SCAN single point with band energies, 4 runs (10 atoms, 98 k-points): from 5 s (bands at 275 k-points) to 10 s (bands at 320 k-points) on 16 vCPUs (AMD EPYC), summing to 29 s.", "BoltzTraP2, band interpolation and Boltzmann transport (10 atoms, 7 bands, 590 irreducible k-points): 14 s on 4 vCPUs (AMD EPYC).", "Together these used 9.3 vCPU-minutes."]}}